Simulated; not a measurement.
{"formula": "SrCa2Pd", "space_group": "Cmcm", "property": "relaxed structure and formation energy", "method": {"name": "r²SCAN", "program": "dft", "known_error": "On layered and molecular crystals in our tests, it missed measured formation enthalpies by 0.09 eV per atom on average, and without dispersion forces made volumes 4% too large. Its competing phases and elements may have used any of our builds. Put on one zero, their energies agreed within 0.13 meV per atom in nine of ten, but about one magnetic run in fifty ended in another state."}, "notes": ["A learned potential took the relaxation's first steps, and DFT finished it. No distortion of lower symmetry was looked for, except any that an order of spins or orbitals brings, so the crystal may be unstable against one.", "The hull is built from a list of measured and predicted phases of these elements, in the same method. Most of those were relaxed by a learned potential and then loosely by DFT, which in a few left the potential's cell as it was.", "In our tests the cohesive energies of 22 transition metals missed by 0.4 eV per atom on average, and a compound carries its elements' errors in proportion.", "The states at the Fermi level are averaged over about 0.1 eV.", "The formation energy is relative to fcc Sr (ferromagnetic in r²SCAN, unlike the real metal; the moments lower that metal by about 8 meV per Sr atom), fcc Ca and fcc Pd (ferromagnetic in r²SCAN, unlike the real metal; the moments lower that metal by about 10 meV per Pd atom).", "Our list of phases has no other structure of this formula, so none was compared."], "caution": "Some of these results are doubtful; see the notes after them.", "values": {"formation_energy_eV_per_atom": -0.392, "energy_above_hull_meV_per_atom": 21, "cohesive_energy_eV_per_atom": 2.91, "band_gap_eV": 0.0, "states_at_fermi_level_per_eV_per_atom": 0.5, "unenhanced_sommerfeld_coefficient_mJ_per_K2_per_mol_of_atoms": 1.18, "density_g_per_cm3": 3.35, "volume_Å3_per_atom": 34.03, "magnetic_order": "none", "dimensions_of_bonding": 2, "is_polar": false, "nearest_neighbours_Å": {"Ca–Pd": 3.02, "Sr–Pd": 3.14}, "neighbours": {"Sr": "2 Pd at 3.14 Å (84° apart) and 4 Ca at 3.89 Å", "Ca": "3 Pd (2 at 3.02 and 1 at 3.39 Å, the nearest two 88° apart), 3 Ca (1 at 3.54 and 2 at 3.60 Å) and 2 Sr at 3.89 Å", "Pd": "6 Ca (4 at 3.02 and 2 at 3.39 Å) and 2 Sr at 3.14 Å"}, "lowest_mixture_of_other_formulas": [{"formula": "Ca7Pd3", "space_group": "Pnma", "share_of_atoms": 0.417, "formation_energy_eV_per_atom": -0.503, "structure_is_by_analogy": true}, {"formula": "Ca5Pd2", "space_group": "C2/c", "share_of_atoms": 0.292, "formation_energy_eV_per_atom": -0.484, "structure_is_from": "the Materials Project"}, {"formula": "Sr6Pd", "space_group": "Pnma", "share_of_atoms": 0.292, "formation_energy_eV_per_atom": -0.217, "structure_is_from": "Alexandria"}], "energy_above_that_mixture_meV_per_atom": 21}, "structure": {"cell": {"a": 4.197, "b": 13.276, "c": 9.77}, "sites": [["Sr", "4c", 0, 0.076, 0.25], ["Ca", "8f", 0, 0.3475, 0.0691], ["Pd", "4c", 0, 0.752, 0.25]], "relaxed_in": "r²SCAN", "before_relaxation": {"source": "a calculated one from the Alexandria database", "space_group": "Cmcm", "cell": {"a": 4.234, "b": 13.083, "c": 9.74}, "sites": [["Sr", "4c", 0, 0.0724, 0.25], ["Ca", "8f", 0, 0.3484, 0.0668], ["Pd", "4c", 0, 0.7526, 0.25]]}}, "notes_on_the_results": {"notes": ["The strongest bonds, judged by their lengths, form layers, and the shortest contact between those is Sr–Ca at 4.09 Å.", "The relaxed crystal is itself among the listed phases, one built by analogy with a form of SrMg₂Pd.", "No moments survive from a start with parallel spins.", "The Sr–Ca contact of 4.09 Å isn't counted as a bond, but is at most 5% longer than the mean of the bonds in the metals Sr and Ca, so the crystal's bonding may well be three-dimensional after all."]}, "run_times": {"relaxation_and_ground_state": ["The learned potential PET-MAD, first guess at the structure, which DFT may not use (8 atoms): 16 s on 4 vCPUs (AMD EPYC).", "r²SCAN single point, 4 runs (8 atoms): from 11 s (144 k-points, light settings) to 35 s (48 k-points, spin-polarised) on 4 vCPUs (AMD EPYC), summing to 97 s.", "r²SCAN relaxation (8 atoms, 144 k-points, 4 steps): 9 s on 16 vCPUs (AMD EPYC).", "r²SCAN single point with band energies (8 atoms, 160 k-points, bands at 160 k-points): 9 s on 16 vCPUs (AMD EPYC).", "Together these used 12 vCPU-minutes."]}}